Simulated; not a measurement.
{"formula": "AgScW2O8", "space_group": "P1", "property": "electric field gradients and quadrupole couplings", "method": {"name": "r²SCAN", "program": "dft", "known_error": "In our tests on 74 crystals, 83 quadrupole couplings of various elements lay typically 10% from the measured ones, and within 25% four times in five, though small ones can be far off."}, "notes": ["The gradients are for atoms at rest. Vzz is the tensor's principal value of largest size. A coupling is the size of eQVzz/h, for the isotope's tabulated quadrupole moment Q (Stone, IAEA, INDC(NDS)-0833, 2021). A site's number counts its element's sites in the structure's order.", "Spin–orbit coupling is left out, which can move the gradients at and beside W. In our tests it moved some heavy elements' by next to nothing, and Bi's in Bi₂Se₃ by over half.", "We haven't compared a gradient at W1 and W2 with measurement, so the known error doesn't cover it.", "The remaining notes are on the crystal's structure and ground state.", "r²SCAN puts Cu's and Ag's filled d levels too high, so such a compound's gap is typically 0.8 to 1.5 eV too narrow, and can close."], "caution": "Some of these results are doubtful; see the notes after them.", "values": {"sites": {"Ag": {"Vzz_1e21_V_per_m2": -7.69, "asymmetry": 0.55}, "Sc": {"Vzz_1e21_V_per_m2": -4.59, "asymmetry": 0.97, "Vzz_axis": "at 34° to its shortest bond (to O)", "isotope": "45Sc", "quadrupole_coupling_size_MHz": 24.4, "highest_NQR_line_MHz": 4.71}, "W1": {"Vzz_1e21_V_per_m2": -27.1, "asymmetry": 0.61}, "W2": {"Vzz_1e21_V_per_m2": -12.2, "asymmetry": 0.46}, "O1": {"Vzz_1e21_V_per_m2": -3.53, "asymmetry": 0.43, "isotope": "17O", "quadrupole_coupling_size_MHz": 2.18, "highest_NQR_line_MHz": 0.633}, "O2": {"Vzz_1e21_V_per_m2": -2.05, "asymmetry": 0.44, "isotope": "17O", "quadrupole_coupling_size_MHz": 1.27, "highest_NQR_line_MHz": 0.367}, "O3": {"Vzz_1e21_V_per_m2": 1.22, "asymmetry": 0.93, "isotope": "17O", "quadrupole_coupling_size_MHz": 0.758, "highest_NQR_line_MHz": 0.203}, "O4": {"Vzz_1e21_V_per_m2": 3.22, "asymmetry": 0.2, "isotope": "17O", "quadrupole_coupling_size_MHz": 2.0, "highest_NQR_line_MHz": 0.594}, "O5": {"Vzz_1e21_V_per_m2": 3.95, "asymmetry": 0.57, "isotope": "17O", "quadrupole_coupling_size_MHz": 2.45, "highest_NQR_line_MHz": 0.695}, "O6": {"Vzz_1e21_V_per_m2": -3.28, "asymmetry": 0.74, "isotope": "17O", "quadrupole_coupling_size_MHz": 2.03, "highest_NQR_line_MHz": 0.561}, "O7": {"Vzz_1e21_V_per_m2": -3.06, "asymmetry": 0.95, "isotope": "17O", "quadrupole_coupling_size_MHz": 1.9, "highest_NQR_line_MHz": 0.505}, "O8": {"Vzz_1e21_V_per_m2": -3.25, "asymmetry": 0.96, "isotope": "17O", "quadrupole_coupling_size_MHz": 2.01, "highest_NQR_line_MHz": 0.536}}}, "structure": {"cell": {"a": 4.974, "b": 6.097, "c": 6.196, "alpha": 117.65, "beta": 110.13, "gamma": 90.78}, "sites": [["Ag", "1a", 0, 0, 0], ["Sc", "1a", 0.3956, 0.4516, 0.941], ["W", "1a", 0.2137, 0.7406, 0.4621], ["W", "1a", 0.7061, 0.3804, 0.4571], ["O", "1a", 0.1181, 0.5449, 0.6514], ["O", "1a", 0.1914, 0.0538, 0.6777], ["O", "1a", 0.2454, 0.7603, 0.1914], ["O", "1a", 0.3244, 0.364, 0.2211], ["O", "1a", 0.5919, 0.7532, 0.6493], ["O", "1a", 0.6489, 0.3559, 0.7162], ["O", "1a", 0.7247, 0.0742, 0.2506], ["O", "1a", 0.8055, 0.5533, 0.2579]], "relaxed_in": "r²SCAN", "starting_structure": "a calculated one from the Alexandria database"}, "ground_state": {"method": "r²SCAN", "program": "dft", "energy_above_hull_meV_per_atom": 50, "magnetic_order": "none"}, "notes_on_the_results": {"notes": ["Where the asymmetry is near 1, Vzz's sign and axis say little.", "The remaining notes are on the crystal's structure and ground state.", "The crystal lies 50 meV per atom above another structure of this formula, one built by analogy with a form of LiScW₂O₈, in space group C2/c."]}, "run_times": {"this_property": ["r²SCAN single point with electric field gradients (12 atoms, 252 k-points): 12 s on 16 vCPUs (AMD EPYC)."]}}